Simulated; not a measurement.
{"formula": "Y10B2Br15", "space_group": "P-1", "property": "electric field gradients and quadrupole couplings", "method": {"name": "r²SCAN+rVV10", "program": "dft", "known_error": "In our tests on 74 crystals, 83 quadrupole couplings of various elements lay typically 10% from the measured ones, and within 25% four times in five, though small ones can be far off."}, "notes": ["The gradients are for atoms at rest. Vzz is the tensor's principal value of largest size. A coupling is the size of eQVzz/h, for the isotope's tabulated quadrupole moment Q (Stone, IAEA, INDC(NDS)-0833, 2021). A site's number counts its element's sites in the structure's order."], "caution": "Some of these results are doubtful; see the notes after them.", "values": {"sites": {"Y1": {"Vzz_1e21_V_per_m2": -7.75, "asymmetry": 0.28}, "Y2": {"Vzz_1e21_V_per_m2": 5.81, "asymmetry": 0.69}, "Y3": {"Vzz_1e21_V_per_m2": -9.1, "asymmetry": 0.23}, "Y4": {"Vzz_1e21_V_per_m2": -5.75, "asymmetry": 0.33}, "Y5": {"Vzz_1e21_V_per_m2": -7.6, "asymmetry": 0.06}, "B": {"Vzz_1e21_V_per_m2": 0.08, "asymmetry": 0.55, "isotope": "11B", "quadrupole_coupling_size_MHz": 0.081, "highest_NQR_line_MHz": 0.042}, "Br1": {"Vzz_1e21_V_per_m2": -13.4, "asymmetry": 0.39, "Vzz_axis": "at 89° to its shortest bond (to Y)", "isotope": "79Br", "quadrupole_coupling_size_MHz": 99.7, "highest_NQR_line_MHz": 51.1}, "Br2": {"Vzz_1e21_V_per_m2": 11.9, "asymmetry": 0.95, "Vzz_axis": "towards a neighbouring Y", "isotope": "79Br", "quadrupole_coupling_size_MHz": 88.6, "highest_NQR_line_MHz": 50.5}, "Br3": {"Vzz_1e21_V_per_m2": -12.5, "asymmetry": 0.79, "Vzz_axis": "at 89° to its shortest bond (to Y)", "isotope": "79Br", "quadrupole_coupling_size_MHz": 93.1, "highest_NQR_line_MHz": 51.2}, "Br4": {"Vzz_1e21_V_per_m2": 2.44, "asymmetry": 0.97, "Vzz_axis": "at 40° to its shortest bond (to Y)", "isotope": "79Br", "quadrupole_coupling_size_MHz": 18.2, "highest_NQR_line_MHz": 10.4}, "Br5": {"Vzz_1e21_V_per_m2": 6.21, "asymmetry": 0.3, "Vzz_axis": "towards a neighbouring Y", "isotope": "79Br", "quadrupole_coupling_size_MHz": 46.3, "highest_NQR_line_MHz": 23.5}, "Br6": {"Vzz_1e21_V_per_m2": 2.76, "asymmetry": 0.77, "Vzz_axis": "at 37° to its shortest bond (to Y)", "isotope": "79Br", "quadrupole_coupling_size_MHz": 20.6, "highest_NQR_line_MHz": 11.3}, "Br7": {"Vzz_1e21_V_per_m2": -11.6, "asymmetry": 1.0, "isotope": "79Br", "quadrupole_coupling_size_MHz": 86.5, "highest_NQR_line_MHz": 49.9}, "Br8": {"Vzz_1e21_V_per_m2": 2.14, "asymmetry": 0.85, "Vzz_axis": "at 73° to its shortest bond (to Y)", "isotope": "79Br", "quadrupole_coupling_size_MHz": 16.0, "highest_NQR_line_MHz": 8.88}}}, "structure": {"cell": {"a": 8.902, "b": 9.692, "c": 10.476, "alpha": 91.09, "beta": 114.54, "gamma": 110.95}, "sites": [["Y", "2i", 0.1986, 0.5882, 0.7204], ["Y", "2i", 0.2755, 0.9245, 0.9507], ["Y", "2i", 0.3252, 0.2565, 0.1808], ["Y", "2i", 0.4155, 0.9616, 0.6744], ["Y", "2i", 0.4746, 0.2964, 0.9024], ["B", "2i", 0.4671, 0.817, 0.8753], ["Br", "1a", 0, 0, 0], ["Br", "2i", 0.0629, 0.3469, 0.232], ["Br", "2i", 0.1128, 0.7022, 0.4647], ["Br", "2i", 0.157, 0.0568, 0.6976], ["Br", "2i", 0.2253, 0.4081, 0.9416], ["Br", "2i", 0.2817, 0.7569, 0.1808], ["Br", "2i", 0.357, 0.1157, 0.4193], ["Br", "2i", 0.406, 0.4569, 0.6507]], "relaxed_in": "r²SCAN+rVV10", "starting_structure": "a guess, made by putting other elements into another crystal's structure, and relaxing or resizing it with learned potentials"}, "ground_state": {"method": "r²SCAN+rVV10", "program": "dft", "energy_above_hull_meV_per_atom": 0, "magnetic_order": "none"}, "notes_on_the_results": {"notes": ["By Löwdin's projections, Br1's p orbital along the axis of Vzz holds 1.88 electrons, and the two across it 1.75 each on average; Br2's p orbital along the axis of Vzz holds 1.74 electrons, and the two across it 1.85 each on average; Br3's p orbital along the axis of Vzz holds 1.88 electrons, and the two across it 1.76 each on average. These counts move charge from anions to cations, so they compare only between sites with like neighbours, and to about 0.03 electron. In our tests an imbalance of under 0.2 electron followed the gradient poorly.", "At Y1, Y2, Y3, Y4, Y5 and B, a coarser mesh of k-points may change the gradient by up to a quarter, or by 0.04 × 10²¹ V/m² where it is small.", "Where the asymmetry is near 1, Vzz's sign and axis say little."]}, "run_times": {"this_property": ["r²SCAN+rVV10 single point with electric field gradients, 2 runs (27 atoms): 42 s (80 k-points) and 70 s (150 k-points) on 16 vCPUs (Intel Xeon).", "r²SCAN+rVV10 single point (27 atoms, 144 k-points): 2.1 min on 16 vCPUs (Intel Xeon).", "Together these used 64 vCPU-minutes."]}}